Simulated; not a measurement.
{"formula": "BaZnF4", "space_group": "Cmc2_1", "property": "point defect", "of": {"defect": "interstitial Ba"}, "method": {"name": "r²SCAN supercell at one k-point, searched from several starting structures in PBEsol, corrected for its size, and set against HSE06's band edges", "program": "VASP 6.6.1, with our DFT code for the band edges and the permittivity, and pydefect 0.10.1 for the correction"}, "notes": ["Charges from +2 to 0 were calculated, in a supercell of 48 atoms whose images lie 9.5 Å apart. There, at one mean-value k-point, away from Γ, VASP relaxed six defect structures with PBEsol, and then, with r²SCAN, the best at each charge that the defect held. A relaxation stops, often at its first step in the second functional, once it is predicted to gain under 4 meV more in the first or 8 meV in the second, and that gain is counted. One that runs out of steps may have up to 50 meV left. The size correction (after Kumagai and Oba) uses a static permittivity of 9.7 to 16.3 by axis.", "Only its likeliest places were calculated, so a lower one may have been missed. Only the nearest neighbours are listed, so longer bonds may be left out.", "The remaining notes are on the crystal's structure and ground state.", "The gap of a halide in r²SCAN is typically 25 to 35% too narrow, by our tests."], "caution": "Some of these results are doubtful; see the notes after them.", "structure": {"cell": {"a": 4.212, "b": 14.497, "c": 5.823}, "sites": [["Ba", "4a", 0, 0.1463, 0], ["Zn", "4a", 0, 0.4122, 0.0375], ["F", "4a", 0, 0.0777, 0.5483], ["F", "4a", 0, 0.3012, 0.2394], ["F", "4a", 0, 0.3312, 0.767], ["F", "4a", 0, 0.4718, 0.3615]], "relaxed_in": "r²SCAN", "starting_structure": "a measured one from the Crystallography Open Database"}, "values": {"stable_charges": null, "transition_levels": null, "formation_energy_with_fermi_level_at_valence_band_top_eV": null, "formation_energy_with_fermi_level_in_mid_gap_eV": null}, "ground_state": {"method": "r²SCAN", "program": "our DFT code", "energy_above_hull_meV_per_atom": 2, "magnetic_order": "none"}, "notes_on_the_results": {"notes": ["The band edges are HSE06's, by our DFT code, 7.1 eV apart. Aligned by the mean electrostatic potential, HSE06's valence-band top lies 1.31 eV below r²SCAN's, and its conduction-band bottom 0.45 eV above r²SCAN's, whose gap is 5.37 eV with the supercell's settings. Unless it is said below, a deep level stays put while those edges move, so its depth changes by that edge's shift.", "The defect's levels aren't settled, since at a charge of +1 and 0 the whole cell rearranged. Started from the same rearrangement, the perfect supercell gains nothing that matters in PBEsol, so the rearrangement is the defect's own, and reaches too far for this cell.", "The study goes on without counting those runs of the defect, so none of the numbers below is settled. That leaves no calculated state at a charge of +1 and 0, though one there may be stable. It may lie far lower, so any formation energy below may be far too high, and any charge beyond those that were calculated is a guess. As the Fermi level rises through the gap, the defect's charge goes from +2 to +1, then 0. (+2/+1) isn't settled: at a charge of +1, a state that holds its electron may be missing. (+1/0) isn't settled: at a charge of +1, a state that holds its electron may be missing. It isn't known whether the defect can turn negative.", "At a charge of +2, it has 7 F at 2.41 to 2.71 Å, and one F atom has moved 1.3 Å away from it.", "Formation energy, not settled: 2.17 eV with the Fermi level in mid-gap (−4.97 eV at the valence-band top and 9.05 eV or less at the conduction-band bottom), under the conditions of growth that favour the defect most, with a chemical potential, counted from the element at 0 K, of −4.64 eV for Ba, in equilibrium with elemental Zn, solid BaF₂ from the Materials Project and solid Ba₆Zn₇F₂₆ from the Materials Project. Under the conditions that favour it least, it costs 5.73 eV more. Where the energy is below zero, the defect would form until it had moved the Fermi level. These energies put the crystal 2 meV per atom above its competing phases of other formulas, which is within the functional's error, so it is taken as level with them, which narrows the chemical potentials' range or fixes them.", "At a charge of +2, +1 and 0 at least one starting structure didn't settle, or rearranged the whole cell, and is left out. Not every starting structure settled in the search for a distortion that traps an electron at a charge of +2, so a lower state at a charge of +1 may have been missed.", "These further numbers aren't settled. States at a charge of +1 and 0 aren't counted, since the whole cell rearranged. If they are counted, then by r²SCAN's own states, at +2, +1 and 0, the metastable (+1/0) lies 3.47 eV below the conduction-band bottom, (+2/0) lies 2.21 eV below the conduction-band bottom, the metastable (+2/+1) lies 0.95 eV below the conduction-band bottom and the uncounted state at a charge of +1 misses being stable by 1.26 eV."], "on_the_method": {"known_error": "This sort of defect wasn't checked systematically, but donors' levels deeper than 0.1 eV were 0.4 eV from measured ones on average, and anion vacancies' 0.6 eV; formation energies were 0.5 eV off for Schottky and Frenkel pairs, nearly all in halides, and a like calculation of neutral oxygen vacancies was 0.8 eV off."}}, "run_times": {"this_property": ["Our DFT code, r²SCAN single point (12 atoms, 48 k-points): 11 s on 4 vCPUs (AMD EPYC).", "Our DFT code, HSE06 single point with band energies (12 atoms, 36 k-points, bands at 3 k-points): 51 s on 16 vCPUs (AMD EPYC).", "Our DFT code, r²SCAN single point with band energies (12 atoms, 135 k-points, bands at 4 k-points): 13 s on 4 vCPUs (AMD EPYC).", "Our DFT code, r²SCAN DFPT Γ-point phonons, permittivity and Born charges with their ground state (12 atoms, 48 k-points, further k-points of its own for the field's response): 24 s on 16 vCPUs (AMD EPYC).", "pydefect, finite-size charge corrections, 10 runs: 1 to 3 s each on 4 vCPUs (AMD EPYC), summing to 22 s.", "Its runs, timed or not, include those on the perfect crystal, and any on an element, but not those behind its hull of competing phases."]}}